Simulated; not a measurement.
{"formula": "SrAu2ZnSn", "space_group": "I-4m2", "property": "surface energy and work function", "of": {"face": "(1 1 2)", "termination": "Au, with SrZnSn at 0.64 Å beneath it as cut"}, "method": {"name": "r²SCAN on a slab", "program": "dft", "known_error": "In our r²SCAN tests, work functions were 0.2 eV too low on average and up to 0.7 (37 faces of 16 crystals), and five elements' mean surface energies within 21% of measurement; compounds' are untested."}, "notes": ["The surface stress is rough: in our test on one face of a metal, it went from 0.8 to 1.9 N/m with the mesh and the thickness.", "The cut breaks 9.6 Sr–Au (3.42 Å), 4.8 Au–Sn (2.72 Å), 4.8 Au–Zn (2.72 Å), 4.8 Sr–Sn (3.69 Å), 4.8 Sr–Zn (3.69 Å) and 4.8 Zn–Sn (3.13 Å) bonds per nm², for the two new faces together.", "The slab is bare and stoichiometric. A learned potential (PET-OMat) chose its cut and starting positions, from which r²SCAN relaxed it. A reconstruction may have been missed, and no other thickness was tried.", "The values leave out spin–orbit coupling."], "structure": {"cell": {"a": 4.431, "c": 11.805}, "sites": [["Sr", "2a", 0, 0, 0], ["Au", "4e", 0, 0, 0.3835], ["Zn", "2c", 0, 0.5, 0.25], ["Sn", "2d", 0, 0.5, 0.75]], "relaxed_in": "r²SCAN", "starting_structure": "a calculated one from the Alexandria database", "slab": {"atoms": 30, "thickness_A": 16.6, "surface_cell": {"a": 6.27, "b": 6.68, "gamma": 90.0}}}, "values": {"surface_energy_J_per_m2": 0.62, "work_function_eV": 3.76, "tensile_surface_stress_averaged_over_directions_N_per_m": 1.1, "outer_atoms_move_out_from_slab_middle_A": {"Au": -0.4}}, "ground_state": {"method": "r²SCAN", "program": "dft", "energy_above_hull_meV_per_atom": 39, "magnetic_order": "none"}, "run_times": {"this_property": ["The learned potential PET-OMat, first guess at the structure, which DFT may not use (5 atoms): 6 s on 4 vCPUs (AMD EPYC).", "The learned potential PET-OMat, screening and relaxations of candidate slabs, 3 runs (at most 112 atoms): from 27 s (1 face) to 3.2 min (13 faces) on 16 vCPUs (AMD EPYC), summing to 4.1 min.", "r²SCAN relaxation in a fixed cell, 5 runs (cell with vacuum): from 34 s (15 atoms, 81 k-points, 4 steps) to 4.4 min (40 atoms, 30 k-points, 6 steps) on 16 vCPUs, summing to 10 min.", "r²SCAN single point, 7 runs: from 40 s (15 atoms, 169 k-points, cell with vacuum) to 3.7 min (40 atoms, 63 k-points, cell with vacuum) on 16 vCPUs (Intel Xeon), summing to 13 min.", "r²SCAN single point, 3 runs (5 atoms): from 92 s (1,859 k-points) to 3.0 min (1,944 k-points) on 4 vCPUs (Intel Xeon), summing to 6.7 min.", "Together these used 7.8 vCPU-hours.", "These runs were for 5 cuts of its faces together."]}}